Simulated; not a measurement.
{"formula": "C32H30O8S2", "space_group": "P-1", "property": "refractive index and optical absorption", "method": {"name": "r²SCAN+rVV10 by independent particles, moved to HSE06's gap, without excitons, local fields, phonons or spin–orbit coupling", "program": "dft", "known_error": "In our tests on three crystals of molecules or rare-gas atoms the refractive index was 6 to 9% too high, partly because their relaxed cells are denser than the measured ones."}, "notes": ["Local fields, which are strong in a molecule or a molecular ion, would lower the index most along its bonds, and can halve the birefringence, though they hardly changed a carbonate's.", "The onsets rest on HSE06's gap, which is too narrow in such crystals, and leave out excitons, which lower a real edge and so take back much of that error, or reverse it. In our two tests, that gap lay 0.3 and 0.4 eV above the measured edge of absorption.", "Coordinates of k are in the reciprocal axes of the conventional cell."], "caution": "The crystal's structure or ground state is in some doubt; see the notes after the results.", "structure": {"cell": {"a": 4.989, "b": 10.437, "c": 13.218, "alpha": 100.43, "beta": 93.27, "gamma": 94.33}, "sites": [["C", "2i", 0.022, 0.2248, 0.2812], ["C", "2i", 0.0531, 0.8657, 0.4873], ["C", "2i", 0.0696, 0.2533, 0.9911], ["C", "2i", 0.1089, 0.7338, 0.4701], ["C", "2i", 0.1242, 0.0838, 0.4388], ["C", "2i", 0.1347, 0.8951, 0.7834], ["C", "2i", 0.1561, 0.7066, 0.0715], ["C", "2i", 0.1801, 0.9513, 0.4249], ["C", "2i", 0.2887, 0.6844, 0.4001], ["C", "2i", 0.3497, 0.5516, 0.3853], ["C", "2i", 0.3538, 0.8979, 0.3513], ["C", "2i", 0.3482, 0.4106, 0.7457], ["C", "2i", 0.3587, 0.8569, 0.8491], ["C", "2i", 0.3995, 0.2824, 0.7333], ["C", "2i", 0.4168, 0.7694, 0.3391], ["C", "2i", 0.475, 0.4942, 0.6852], ["H", "2i", 0.0085, 0.9546, 0.8346], ["H", "2i", 0.0041, 0.6679, 0.5121], ["H", "2i", 0.1223, 0.2855, 0.233], ["H", "2i", 0.091, 0.7035, 0.1487], ["H", "2i", 0.1142, 0.7151, 0.6735], ["H", "2i", 0.2205, 0.9588, 0.7343], ["H", "2i", 0.2119, 0.6097, 0.0387], ["H", "2i", 0.2096, 0.4508, 0.8008], ["H", "2i", 0.2574, 0.4875, 0.4322], ["H", "2i", 0.3266, 0.78, 0.0799], ["H", "2i", 0.3026, 0.2169, 0.7781], ["H", "2i", 0.3882, 0.3137, 0.0773], ["H", "2i", 0.3292, 0.08, 0.0612], ["H", "2i", 0.439, 0.9605, 0.3023], ["H", "2i", 0.4298, 0.5953, 0.6963], ["O", "2i", 0.0979, 0.138, 0.9945], ["O", "2i", 0.2391, 0.3507, 0.0402], ["O", "2i", 0.3731, 0.743, 0.8608], ["O", "2i", 0.4661, 0.0462, 0.1067], ["S", "2i", 0.293, 0.1883, 0.3664]], "relaxed_in": "r²SCAN+rVV10", "starting_structure": "a measured one from the Crystallography Open Database"}, "values": {"refractive_index_at_long_wavelengths": 2.0, "electronic_permittivity": 3.98, "refractive_index_at_589_nm": 1.98, "refractive_index_at_589_nm_by_polarisation": {"at 20° from c": 1.57, "at 34° from a": 1.63, "at 42° from b": 2.59}, "birefringence_at_long_wavelengths": 0.645, "birefringence_at_589_nm": 1.024, "abbe_number": null, "onset_of_direct_absorption_at_1_per_μm_eV": 1.16, "onset_above_band_gap_eV": 0.01, "onset_of_direct_absorption_at_10_per_μm_eV": 3.26, "direct_absorption_at_589_nm_per_μm": 0, "efficiency_of_an_ideal_solar_cell_0.5_μm_thick_by_direct_absorption_percent": 23.4}, "ground_state": {"method": "r²SCAN+rVV10", "program": "dft", "energy_above_hull_meV_per_atom": 148, "magnetic_order": "none"}, "notes_on_the_results": {"notes": ["Every transition is moved up by 0.42 eV, which makes the least direct gap 1.16 eV, as in HSE06. That is also its band gap, to within 0.02 eV.", "The transition across r²SCAN+rVV10's least direct gap, at the zone-boundary point k = (0, 0.5, −0.5), is weak: its Kane energy 2|p|²/m is 0.12 eV, as a mean over polarisations. The first transition at that point whose mean Kane energy is 1 eV or more lies 2.12 eV higher.", "Some polarisation reaches 1 per μm at 1.16 eV, and each has done so by 3.52 eV. But they don't all reach it at once until 4.14 eV.", "Up to 8 eV, the mean ε₂, smoothed by 0.1 eV, has 7 peaks, of which the lowest in energy and the most prominent are 0.69 at 1.8 eV, 9.4 at 3.4 eV, 1.9 at 5.8 eV and 2.7 at 7.7 eV.", "The mean index rises by 0.4901 from 656 to 486 nm, for an Abbe number of 2.0, which doesn't count, since the crystal absorbs at or near those wavelengths.", "Sunlight (AM1.5G) offers 42.2 mA/cm² above the band gap of 1.15 eV, of which a film 500 nm thick on a mirror, with no reflection at its front, absorbs 29.8. With only the radiative loss of a perfect absorber with that gap, a film's efficiency would be 23.4%.", "The remaining notes are on the crystal's structure and ground state.", "In our tests on crystals of molecules, so narrow a gap in r²SCAN+rVV10 was typically 25 to 40% narrower than HSE06's, which may itself be too narrow."]}, "run_times": {"this_property": ["HSE06 single point with band energies (72 atoms, 20 k-points, bands at 6 k-points): 50 s on 32 vCPUs (Intel Xeon).", "r²SCAN+rVV10 single point with independent-particle optics (72 atoms, 56 k-points, 276 bands, k·p interpolation between the k-points): 83 s on 16 vCPUs (AMD EPYC).", "r²SCAN+rVV10 single point with independent-particle optics (72 atoms, 56 k-points, 1 k-point for the optics, 85 empty bands): 75 s on 16 vCPUs (Intel Xeon).", "Together these used 69 vCPU-minutes."]}}